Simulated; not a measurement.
{"formula": "TiOsSi", "space_group": "Ima2", "property": "vacancy", "of": {"defect": "Ti vacancy", "charge": 0}, "method": {"name": "r²SCAN supercell, relaxed in a fixed cell", "program": "dft", "known_error": "In 25 pure metals the vacancy's energy was 0.3 eV from the measured one on average and up to 1.1 eV off; no alloy or metallic compound was checked, and of magnetic compounds only two oxides, whose O vacancies were 0.3 and 0.9 eV too high."}, "notes": ["An element's sites are numbered in the order in which the structure lists them.", "The values leave out spin–orbit coupling."], "caution": "The crystal's structure or ground state is in some doubt; see the notes after the results.", "values": {"formation_energy_with_its_atom_put_in_its_element_eV": null, "element_as": null, "change_of_net_moment_muB": null}, "structure": {"cell": {"a": 7.091, "b": 11.164, "c": 6.471}, "sites": [["Ti", "4b", 0.25, 0.0035, 0], ["Ti", "4b", 0.25, 0.2241, 0.3521], ["Ti", "4b", 0.25, 0.6961, 0.8777], ["Os", "4a", 0, 0, 0.3287], ["Os", "8c", 0.0358, 0.6269, 0.2075], ["Si", "4b", 0.25, 0.0322, 0.5905], ["Si", "8c", 0.0072, 0.6673, 0.579]], "relaxed_in": "r²SCAN", "starting_structure": "a calculated one from the Materials Project"}, "ground_state": {"method": "r²SCAN", "program": "dft", "energy_above_hull_meV_per_atom": 0, "magnetic_order": "none"}, "notes_on_the_results": {"notes": ["Its energy isn't settled. The crystal itself has a lower form, into which the defect lets it relax. With the atom put back, the supercell of 72 atoms relaxes to 3 meV per atom under the crystal, or 0.25 eV in all. There Os has moved furthest, by 0.18 Å, and to within 0.1 Å the space group is Cm. In a metal, so small a gain may come from the sampling of k-points. In a supercell of 72 atoms that repeats every 9.6 Å, the calculation gave 3.36 eV for the vacancy on Ti1, against ω-Ti (space group P6/mmm, lower in r²SCAN than its usual form). The vacancy is set against the supercell relaxed without it, which lies 0.25 eV under the undistorted crystal. A lone vacancy's energy in this crystal may be very different, so nothing here counts as a value. A learned potential (PET-OMat) gave DFT its first guess.", "The remaining notes are on the crystal's structure and ground state.", "Learned potentials relaxed some other structures of this formula and put them higher, and DFT didn't calculate them, so one may still be lower."]}, "run_times": {"this_property": ["The learned potential PET-OMat, relaxations of a supercell with a vacancy (71 atoms, 3 defect positions): 45 s on 16 vCPUs (AMD EPYC).", "r²SCAN relaxation in a fixed cell, 6 runs (16 k-points): from 52 s (72 atoms, 6 steps) to 82 s (71 atoms, 8 steps) on 16 vCPUs (AMD EPYC), summing to 6.4 min.", "r²SCAN single point, 18 runs: from 23 s (18 atoms, 576 k-points) to 3.6 min (71 atoms, 144 k-points) on 16 vCPUs (AMD EPYC), summing to 25 min.", "r²SCAN single point (18 atoms, 64 k-points): 28 s on 4 vCPUs (AMD EPYC).", "Together these used 8.6 vCPU-hours.", "Its runs, timed or not, include those on the perfect crystal, but not any shared ones behind its element's energy."]}}